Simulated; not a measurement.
{"formula": "Cs3Rb2CuSb2", "space_group": "R-3m", "property": "Mössbauer parameters", "of": {"nucleus": "121Sb"}, "method": {"name": "r²SCAN+rVV10", "program": "dft", "known_error": "In our tests its isomer shifts missed 16 measured ones by 0.5 mm/s on average, and its quadrupole couplings missed 83 measured ones of various elements, three of them Sb's, by 10% in the median."}, "notes": ["The parameters are for atoms at rest. Velocities are for the γ ray of 37.13 keV. The coupling is eQVzz, for the ground level's tabulated quadrupole moment Q of −543 mb (Stone, IAEA, INDC(NDS)-0833, 2021).", "The isomer shift is against InSb, from the density at the nucleus by a straight line that is fitted to the measured shifts of 16 sites. In our tests that line put InSb itself at +0.47 mm/s, and not at zero. How well it ranks similar crystals hasn't been tested.", "Spin–orbit coupling is left out, which can move the gradients at and beside Sb. In our tests it moved some heavy elements' by next to nothing, and Bi's in Bi₂Se₃ by over half.", "The remaining notes are on the crystal's structure and ground state.", "Without spin–orbit coupling, a narrow gap in r²SCAN+rVV10 of a compound of Sb, Te, Hg or Tl can be too wide as well as too narrow."], "structure": {"cell": {"a": 6.281, "c": 29.402}, "sites": [["Cs", "3a", 0, 0, 0], ["Cs", "6c", 0, 0, 0.284], ["Rb", "6c", 0, 0, 0.1402], ["Cu", "3b", 0, 0, 0.5], ["Sb", "6c", 0, 0, 0.4161]], "relaxed_in": "r²SCAN+rVV10", "starting_structure": "a calculated one from the Open Quantum Materials Database"}, "values": {"sites": {"Sb": {"isomer_shift_mm_per_s": 1.0, "quadrupole_coupling_mm_per_s": 0.27, "Vzz_1e21_V_per_m2": -0.61, "asymmetry": 0, "Vzz_axis": "along c (towards a neighbouring Cu)"}}}, "ground_state": {"method": "r²SCAN+rVV10", "program": "dft", "energy_above_hull_meV_per_atom": 38, "magnetic_order": "none"}, "notes_on_the_results": {"notes": ["By Löwdin's projections, Sb's valence shell holds 1.63 s and 4.18 p electrons, of which the p orbital along the axis of Vzz holds 1.35 electrons, and the two across it 1.42 each on average. These counts move charge from anions to cations, so they compare only between sites with like neighbours, and to about 0.03 electron. In our tests an imbalance of under 0.2 electron followed the gradient poorly. In a few test crystals an s electron was worth about −19 mm/s of shift, and a p electron +1.", "The remaining notes are on the crystal's structure and ground state.", "The crystal lies 38 meV per atom above another structure of this formula, one from OQMD in space group R-3m too but with its atoms arranged differently."]}, "run_times": {"this_property": ["r²SCAN+rVV10 single point with electric field gradients (8 atoms, 108 k-points): 28 s on 4 vCPUs (Intel Xeon).", "r²SCAN+rVV10 single point (8 atoms, 108 k-points): 32 s on 4 vCPUs (Intel Xeon).", "Together these used 4.0 vCPU-minutes."]}}